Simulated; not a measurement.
{"formula": "K2MoBr4Cl2", "space_group": "C2/m", "property": "band gap", "method": {"name": "HSE06, without phonons or spin–orbit coupling", "program": "dft", "known_error": "In our one test on a magnet of a 4d or 5d metal HSE06's gap was about 2 eV wider than the measured one, and in 44 magnetic insulators of 3d metals it missed by 0.7 eV on average."}, "notes": ["Whether the gap is direct is judged in the zone of the magnetic cell, which is twice as large as the crystal's primitive cell and folds its bands.", "An atomic sphere holds only a third to three quarters of a 4d or 5d ion's spin.", "The remaining notes are on the crystal's structure and ground state.", "r²SCAN+U+rVV10 can choose the wrong magnetic order, or give one to a crystal that really has none."], "caution": "The crystal's structure or ground state is in some doubt; see the notes after the results.", "values": {"band_gap_eV": 1.32, "gap_type": "indirect", "least_direct_gap_eV": 1.59, "sizes_of_the_largest_moments_within_atomic_spheres_μB": {"Mo": 1.39}}, "structure": {"cell": {"a": 12.006, "b": 7.332, "c": 7.512, "beta": 127.92}, "sites": [["K", "4i", 0.2484, 0, 0.7237], ["Mo", "2a", 0, 0, 0], ["Br", "8j", 0.032, 0.2456, 0.7915], ["Cl", "4i", 0.2466, 0, 0.2967]], "relaxed_in": "r²SCAN+U+rVV10 (U = 2.7 eV on Mo)", "starting_structure": "a calculated one from the Alexandria database"}, "ground_state": {"method": "r²SCAN+U+rVV10", "program": "dft", "energy_above_hull_meV_per_atom": 15, "band_gap_eV": 1.02, "magnetic_order": "antiferromagnetic"}, "notes_on_the_results": {"notes": ["The remaining notes are on the crystal's structure and ground state.", "The gap in r²SCAN+U+rVV10 may be too narrow, but a U on Mo or W can also open a gap in a crystal that is really a metal."]}, "run_times": {"this_property": ["HSE06 single point with band energies, 2 runs (18 atoms, 18 k-points, bands at 7 k-points, spin-polarised): 60 s to 2.0 min each on 32 vCPUs (Intel Xeon).", "PBEsol+U single point, 2 runs (18 atoms, 4 k-points, spin-polarised): 12 to 22 s each on 4 vCPUs (Intel Xeon).", "PBEsol+U search for the lowest filling of the orbitals (18 atoms, 4 k-points, spin-polarised, light settings): 2.8 min on 4 vCPUs (Intel Xeon).", "Together these used 1.8 vCPU-hours."]}}